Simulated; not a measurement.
{"formula": "NbRuB", "space_group": "P-62m", "property": "optical response and colour of a metal", "method": {"name": "r²SCAN", "program": "dft", "known_error": "In our tests on 21 metals, its reflectance near 633 nm missed the measured one by 4 percentage points in the median, but by 19 to 28 in copper, TiN and AuAl₂, and in an earlier test by 38 in VN."}, "notes": ["The spectrum is that of independent particles, without local fields or spin–orbit coupling. The free electrons' damping isn't calculated, but taken as 0.1 eV. The transitions between bands are smeared by 0.1 eV, and their lifetimes, which would smooth peaks and dips, are left out.", "A reflectance is a flat surface's at normal incidence, and the colour is that of its mirror reflection in daylight. They and ε are means over polarisations. The film is free-standing and has that mean ε, and the sunlight is AM1.5G. The sphere is far smaller than the wavelength, and a value for a range is a mean over photon energy. The dip is the lowest clear local minimum from 390 to 750 nm, and its place is only rough.", "These are the figures of the magnetic order that is given, and can change much with that order. The plasma energy and colour can be far off if the moments are false.", "The lowest plasmon is taken as the first energy at which ε₁ rises through zero with an ε₂ under 2, or under 5 if that zero is sharp."], "caution": "The crystal's structure or ground state is in some doubt; see the notes after the results.", "values": {"unscreened_plasma_energy_of_free_electrons_eV": 3.92, "least_unscreened_plasma_energy_over_polarisations_eV": 2.26, "polarisation_of_plasmon_and_onset": "along c", "lowest_plasmon_eV": null, "interband_onset_eV": null, "reflectance_percent": {"450 nm": 56, "550 nm": 56, "633 nm": 57, "650 nm": 57}, "permittivity_at_633_nm": {"ε1": 15, "ε2": 31}, "dip_in_reflectance": {"wavelength_nm": 510, "reflectance_percent": 53}, "interband_ε2": {"0.5 eV": 47, "0.75 eV": 29, "1 eV": 19, "1.25 eV": 21, "1.5 eV": 23, "2 eV": 31, "3 eV": 30, "5 eV": 14}, "colour_CIELAB": {"L*": 79, "a*": 3, "b*": -1, "C*": 3}, "sunlight_absorbed_by_an_opaque_piece_percent": 44, "daylight_through_a_10_nm_film_percent": 14, "width_of_hyperbolic_range_eV": 0.0, "absorption_of_a_small_sphere_in_water_um2_per_um3": {"400 to 700 nm": 7.3, "700 to 1350 nm": 3.4}, "mean_interband_ε2_from_800_to_2500_nm": 26}, "structure": {"cell": {"a": 6.273, "c": 3.231}, "sites": [["Nb", "3f", 0.4123, 0, 0], ["Ru", "3g", 0.755, 0, 0.5], ["B", "1a", 0, 0, 0], ["B", "2d", "1/3", "2/3", 0.5]], "relaxed_in": "r²SCAN", "starting_structure": "a guess, made by putting other elements into another crystal's structure, and relaxing or resizing it with learned potentials"}, "ground_state": {"method": "r²SCAN", "program": "dft", "energy_above_hull_meV_per_atom": 51, "magnetic_order": "ferromagnetic", "kind_of_order_is_decided_in_this_method": false}, "notes_on_the_results": {"notes": ["The free electrons' plasma energy is 3.92 eV (2.3 across c and 6.0 along c). The plasmon is given for light polarised along c, where the crystal conducts best. That polarisation's ε₁ first rises through zero at 1.04 eV, but with an ε₂ of 18 that is too damped to count as a plasmon. That polarisation has no plasmon up to 24 eV.", "Up to 8 eV, the mean ε₂ of the transitions between bands has a local peak of 33 at 2.8 eV. For light polarised along c, the ε₂ of the transitions between bands is already over 1 at 0.3 eV, the lowest energy that is looked at, so no onset is given.", "At 633 nm, depending on the polarisation, it reflects 56% across c and 59% along c, a contrast of 3 points.", "Between 0.5 and 5 eV, a small sphere of it in water absorbs with its most prominent peak at 1.02 eV, where its cross-section for each volume is 4.0 μm² per μm³ and ε is −2.1 + 18i for the polarisation that absorbs most. By 5 eV that cross-section has risen further, to 38. The sphere's plasmon needs ε₁ near −3.5 and a small ε₂.", "From 0.39 eV to 1.04 eV, ε₁ is negative for one polarisation and positive for another, and that is the widest of several such stretches. But to count as hyperbolic it has to be larger in size than ε₂ in both, and no such range is 0.05 eV wide. Within that stretch it comes nearest at 0.94 eV, where ε is 12 + 24i across c and −9.9 + 18i along c.", "The remaining notes are on the crystal's structure and ground state.", "Another structure of this formula, one from the Materials Project in space group Pmma, lies 42 meV per atom below the crystal.", "The magnetic order is undecided, since the lowest states are too close to rank with confidence. DFT often gives a metal weak moments that the real one lacks, so this one's may not be real."]}, "run_times": {"this_property": ["r²SCAN single point with independent-particle optics (9 atoms, 960 k-points, 116 bands, k·p interpolation between the k-points, spin-polarised): 4.4 min on 4 vCPUs (Intel Xeon)."]}}